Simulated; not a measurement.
{"formula": "NiSi", "space_group": "Pnma", "property": "lattice thermal conductivity", "of": {"temperature_K": 600}, "method": {"name": "the phonons' Boltzmann equation with three-phonon, four-phonon and isotope scattering but none by electrons, and wave-like tunnelling between branches, on forces from r²SCAN", "program": "The DFT code, phono3py 4.13 and FourPhonon 1.3, with our own scripts for the force constants", "known_error": "In our test on six metals, against the lattice's part in published calculations that have the electrons' scattering, three came within 15% and three were about 2 to 4 times too high, and four carbides and nitrides that we checked for their high values were 4 to 9 times too high."}, "notes": ["The conductivity is a mean over directions, for the perfect lattice as it is at 0 K, whether or not that survives to this temperature.", "The force constants were fitted to the forces in 140 randomly displaced supercells, without the long-range forces of Born charges, which need a gap.", "In r²SCAN the crystal has no gap, or one of under 0.1 eV. Heat that electrons carry, which is most of a good metal's, is left out, and so is their scattering of phonons. In our test, InAs, InSb and black phosphorus, whose calculated gaps are under 0.1 eV, came within 13% of their measured conductivities. Cu, TiC and θ-TaN came within 15% of the lattice's part in published calculations that have that scattering, but W was 4 times as high. Al was about 2 to 3.5 times as high as published even without it.", "The strongest bonds set the cubic forces' share, which says little of a loosely held atom.", "The carriers' medians are weighted by the heat that each mode carries, and that of the free path needn't be the product of the other two. These medians follow whichever modes still carry the heat, so more scattering can raise them.", "Branches are counted from the lowest at each wavevector.", "The phonons' mesh has 1,215 wavevectors, and a listed mode's share of the heat is that of all its equivalent wavevectors together. The modes nearest Γ also stand for the longer waves that the mesh misses, so their shares, and those of the lowest frequencies, depend on the mesh.", "Tunnelling between branches is in the conductivity, and is left out of the shares of the heat and of the medians. Tunnelling isn't calculated again for any figure in grains, with one isotope or without four-phonon scattering.", "The grains' walls are taken to scatter every phonon.", "The heat capacity and the diffusivity too are the vibrations' alone.", "The supercells' electrons are smeared by 0.2 eV, which weakens any anomaly that comes from the Fermi surface.", "Wavevectors q are in the reciprocal axes of the conventional cell."], "caution": "The crystal's structure or ground state is in some doubt; see the notes after the results.", "values": {"conductivity_W_per_m_K": 5.6, "conductivity_by_axis_W_per_m_K": {"a": 5.5, "b": 5.3, "c": 5.9}, "isotopically_pure_conductivity_W_per_m_K": 5.6, "conductivity_in_100_nm_grains_W_per_m_K": 4.3, "lattice_thermal_diffusivity_mm2_per_s": 1.7, "isochoric_heat_capacity_MJ_per_m3_K": 3.36, "heat_carriers": {"median_free_path_nm": 15, "median_speed_km_per_s": 3.8, "median_lifetime_ps": 3.3, "percent_of_heat_capacity_that_carries_half_the_heat": 1.2}, "frequency_below_which_heat_is_carried_cm-1": {"50%": 98, "90%": 192}, "percent_of_heat_by_frequency_cm-1": {"0 to 50": 22, "50 to 75": 17, "75 to 100": 13, "100 to 125": 16, "125 to 150": 13, "150 to 175": 6, "175 to 200": 4, "200 to 225": 3, "225 to 250": 2, "over 250": 4}, "percent_of_heat_by_branch": {"1": 29, "2": 21, "3": 30, "4": 4, "5": 3, "6": 2, "7 to 24": 11}, "modes_that_carry_the_most_heat": [{"branch": 3, "at": "q = (0, 1/15, 0)", "equivalent_wavevectors": 2, "frequency_cm-1": 42, "speed_km_per_s": 6.2, "lifetime_ps": 37, "percent_of_heat": 3.4}, {"branch": 3, "at": "q = (0, 0, 1/9)", "equivalent_wavevectors": 2, "frequency_cm-1": 42, "speed_km_per_s": 6.3, "lifetime_ps": 31, "percent_of_heat": 2.9}, {"branch": 3, "at": "q = (1/9, 0, 0)", "equivalent_wavevectors": 2, "frequency_cm-1": 50, "speed_km_per_s": 6.8, "lifetime_ps": 20, "percent_of_heat": 2.4}, {"branch": 3, "at": "q = (1/9, 0, 1/9)", "equivalent_wavevectors": 4, "frequency_cm-1": 71, "speed_km_per_s": 6.9, "lifetime_ps": 9.3, "percent_of_heat": 1.9}, {"branch": 3, "at": "q = (1/9, 1/15, 1/9)", "equivalent_wavevectors": 8, "frequency_cm-1": 89, "speed_km_per_s": 6.9, "lifetime_ps": 4.5, "percent_of_heat": 1.6}, {"branch": 3, "at": "q = (0, 1/15, 1/9)", "equivalent_wavevectors": 4, "frequency_cm-1": 67, "speed_km_per_s": 6.9, "lifetime_ps": 8.0, "percent_of_heat": 1.6}, {"branch": 1, "at": "q = (1/9, 1/15, 1/9)", "equivalent_wavevectors": 8, "frequency_cm-1": 39, "speed_km_per_s": 3.8, "lifetime_ps": 14, "percent_of_heat": 1.5}, {"branch": 3, "at": "q = (1/9, 1/15, 0)", "equivalent_wavevectors": 4, "frequency_cm-1": 75, "speed_km_per_s": 7.2, "lifetime_ps": 6.2, "percent_of_heat": 1.4}], "heat_capacity_weighted_anharmonic_linewidth_percent_of_frequency": 2.2, "cubic_forces_at_classical_thermal_displacements_percent_of_harmonic": 24, "four_phonon_percent_of_heat_carrying_phonons_scattering": 7, "tunnelling_percent_of_conductivity": 4}, "structure": {"cell": {"a": 5.105, "b": 3.353, "c": 5.559}, "sites": [["Ni", "4c", 0.0079, 0.25, 0.1888], ["Si", "4c", 0.1787, 0.25, 0.584]], "relaxed_in": "r²SCAN", "starting_structure": "a measured one from the Crystallography Open Database"}, "ground_state": {"method": "r²SCAN", "program": "dft", "energy_above_hull_meV_per_atom": 0, "magnetic_order": "none"}, "notes_on_the_results": {"notes": ["The conductivity would be 7% higher without four-phonon scattering, and unchanged in the relaxation-time approximation.", "Our own correction for the longest sound waves, which phono3py's mesh samples poorly, gives 11% of the conductivity.", "A separate calculation of its harmonic spectrum, by frozen waves, found no imaginary mode at its own wavevectors.", "The remaining notes are on the crystal's structure and ground state.", "Learned potentials relaxed some other structures of this formula and put them higher, and DFT didn't calculate them, so one may still be lower."]}, "run_times": {"this_property": ["Drawing of randomly displaced supercells: 2 s on 4 vCPUs (AMD EPYC).", "r²SCAN single point, 144 runs: from 10 s (24 atoms, 48 k-points) to 2.4 min (40 atoms, 98 k-points) on 16 vCPUs, summing to 97 min.", "phono3py and FourPhonon, phonon Boltzmann transport with three-phonon scattering and randomly sampled four-phonon processes, after a fit of force constants to given forces (8 atoms, 1,215 three-phonon q-points): 3.0 min on 16 vCPUs (AMD EPYC).", "Together these used 27 vCPU-hours."]}}